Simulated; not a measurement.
{"formula": "Ac6OsO12", "space_group": "R-3", "property": "relaxed structure and formation energy", "method": {"name": "r²SCAN", "program": "dft", "known_error": "On oxides and halides in our tests, it missed measured formation enthalpies by 0.07 eV per atom and volumes by 1% on average."}, "notes": ["A learned potential took the relaxation's first steps, and DFT finished it. No distortion of lower symmetry was looked for, except any that an order of spins or orbitals brings, so the crystal may be unstable against one.", "The values with spin–orbit coupling rest on a further run, with no atom moved and the spins started along c. All the others leave it out.", "The hull is built from a list of measured and predicted phases of these elements, in the same method. Most of those were relaxed by a learned potential and then loosely by DFT, which in a few left the potential's cell as it was.", "In our tests the cohesive energies of 22 transition metals missed by 0.4 eV per atom on average, and a compound carries its elements' errors in proportion.", "A label such as O1 counts that element's sites, in the structure's order.", "The formation energy is relative to fcc Ac, hcp Os and O₂ molecules.", "Our list of phases has no other structure of this formula, so none was compared.", "Actinium has no stable isotope, so this crystal is radioactive.", "The magnetic orders were compared without spin–orbit coupling, which is strong on Os, and can change which is lowest.", "r²SCAN can choose the wrong magnetic order, or give one to a crystal that really has none."], "caution": "Some of these results are doubtful; see the notes after them.", "structure": {"cell": {"a": 10.643, "c": 10.233}, "sites": [["Ac", "18f", 0.0496, 0.2554, 0.6513], ["Os", "3a", 0, 0, 0], ["O", "18f", 0.04, 0.1709, 0.8966], ["O", "18f", 0.0404, 0.229, 0.4064]], "relaxed_in": "r²SCAN", "before_relaxation": {"source": "a calculated one from the Alexandria database", "space_group": "R-3", "cell": {"a": 10.685, "c": 10.27}, "sites": [["Ac", "18f", 0.0489, 0.2551, 0.651], ["Os", "3a", 0, 0, 0], ["O", "18f", 0.0393, 0.1723, 0.896], ["O", "18f", 0.0398, 0.2287, 0.4061]]}}, "values": {"formation_energy_eV_per_atom": -3.134, "energy_above_hull_meV_per_atom": 12, "cohesive_energy_eV_per_atom": 6.47, "band_gap_eV": 0.31, "gap_is_direct": false, "least_direct_gap_eV": 0.38, "density_g_per_cm3": 8.66, "volume_Å3_per_atom": 17.61, "magnetic_order": "ferromagnetic", "kind_of_order_is_decided_in_this_method": false, "net_moment_μB_per_formula_unit": 2.0, "formation_energy_with_spin_orbit_eV_per_atom": -3.135, "band_gap_with_spin_orbit_eV": 0.32, "dimensions_of_bonding": 3, "is_polar": false, "nearest_neighbours_Å": {"Os–O": 1.96, "Ac–O": 2.42}, "neighbours": {"Ac": "7 O at 2.42 to 2.85 Å", "Os": "6 O at 1.96 Å [OsO₆ octahedron, angles 86 to 94°]", "O1": "1 Os at 1.96 Å and 3 Ac (1 at 2.65, 1 at 2.75 and 1 at 2.85 Å)", "O2": "4 Ac at 2.42 to 2.52 Å"}, "shortest_distances_of_other_pairs_Å": {"Ac–Os": 3.88, "Ac–Ac": 3.89}, "lowest_mixture_of_other_formulas": [{"formula": "Ac2O3", "space_group": "P-3m1", "share_of_atoms": 0.526, "formation_energy_eV_per_atom": -3.6, "structure_is_from": "the Materials Project"}, {"formula": "Ac3Os2O10", "space_group": "C2/m", "share_of_atoms": 0.395, "formation_energy_eV_per_atom": -2.552, "structure_is_by_analogy": true}, {"formula": "Ac2O2(O2)", "space_group": "C2/m", "share_of_atoms": 0.079, "formation_energy_eV_per_atom": -3.087, "structure_is_by_analogy": true}], "energy_above_that_mixture_meV_per_atom": 12}, "notes_on_the_results": {"notes": ["Another state ties with parallel spins, which are shown by convention.", "Through its 7 O, Ac shares edges with 8 Ac and 1 Os, and corners with 2 Ac and 1 Os. Through its 6 O, Os shares edges with 6 Ac, and corners with 6 Ac.", "The relaxed crystal is itself among the listed phases, one from Alexandria.", "The magnetic order is undecided, since the lowest states are too close to rank with confidence. The spins lie 7.0 Å or more apart and hardly couple, so they would be paramagnetic at all but the lowest temperatures.", "A distortion to a lower symmetry strains the crystal by up to 0.4% and shifts atoms by up to 0.06 Å, which is averaged out in the structure that is given. Before that averaging, Os has 6 O (4 at 1.93 and 2 at 2.01 Å).", "The band gap is indirect, from a point near k = (0.5, 0.05, 0.23) to the zone-boundary point k = (0, 1, 0.5). Both edges of the gap belong to the majority spin. The least direct gap within one spin lies at the zone-boundary point k = (0.5, 0, 0.5). Here k is in the reciprocal axes of the conventional cell.", "Spin–orbit coupling changes the gap by at most a third, and on average narrows the direct gaps by under a third of the least one, so the bands are taken not to be inverted by it.", "Without a U, the gap in r²SCAN of a compound with moments on an open d shell can be several times too narrow."]}, "run_times": {"relaxation_and_ground_state": ["The learned potential PET-MAD, first guess at the structure, which DFT may not use (19 atoms): 12 s on 4 vCPUs (Intel Xeon).", "r²SCAN single point, 12 runs: from 19 s (19 atoms, 100 k-points, light settings) to 4.6 min (19 atoms, 128 k-points, spin-polarised) on 4 vCPUs, summing to 24 min.", "r²SCAN single point, 9 runs (spin-polarised): from 17 s (19 atoms, 4×4×4 k-mesh, light settings) to 3.7 min (38 atoms, 64 k-points) on 16 vCPUs, summing to 13 min.", "r²SCAN relaxation, 2 runs (19 atoms, spin-polarised): 14 min (128 k-points, 10 steps) and 39 min (60 k-points, 15 steps) on 4 vCPUs (Intel Xeon).", "r²SCAN relaxation (38 atoms, 32 k-points, spin-polarised, 13 steps): 7.7 min on one H100 GPU.", "r²SCAN relaxation, with its SCF unconverged (38 atoms, 32 k-points, spin-polarised): 5.7 min on 16 vCPUs (AMD EPYC).", "r²SCAN single point with band energies (19 atoms, 128 k-points, bands at 245 k-points, spin-polarised): 21 s on one H100 GPU.", "r²SCAN single point with band energies, 2 runs (19 atoms, spin-polarised): 52 s (48 k-points, bands at 18 k-points) and 94 s (128 k-points, bands at 59 k-points) on 16 vCPUs (AMD EPYC).", "r²SCAN+SOC single point with band energies (19 atoms, 48 k-points, bands at 18 k-points): 27 s on one H100 GPU.", "r²SCAN+SOC single point with band energies (19 atoms, 48 k-points, with a search for the band edges over many further k-points): 27 min on 16 vCPUs (Intel Xeon Platinum 8375C).", "Together these used 18 vCPU-hours and 8.5 min of an H100."]}}